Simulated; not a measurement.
{"title": "Selective deposition: Hf(NMe₂)₄ [tetrakis(dimethylamido)hafnium] on a layer of the inhibitor C₆H₆ [benzene] on bare Ru(0001)", "layer": {"each_molecule_binds_by": "C₆H₆ → C₆H₆*", "molecules_in_the_full_cell": 4, "molecules_per_nm2": 2.5, "note": "The layer is taken as given here, whether or not it would form and last at a process's temperature."}, "notation": "A star marks what is bound to the surface, and an inhibitor's group is written as its formula in square brackets.", "series": [{"series": "Selective deposition: Hf(NMe₂)₄ [tetrakis(dimethylamido)hafnium] on a layer of C₆H₆ [benzene] on each surface", "what_changes": "the surface"}, {"series": "Selective deposition: each precursor on a layer of C₆H₆ [benzene] on bare Ru(0001)", "what_changes": "the precursor"}, {"series": "Selective deposition: Hf(NMe₂)₄ [tetrakis(dimethylamido)hafnium] on a layer of each inhibitor on bare Ru(0001)", "what_changes": "the inhibitor"}], "method": {"slab": "The slab was cut from the bulk crystal, with 4 atomic layers. The lowest 2 are held at the bulk's places. Its pattern was then repeated in a wider cell. Learned potentials proposed the layer's packing. For this record DFT relaxed all but the 50 held atoms of the slab's 148 (Ru₁₀₀C₂₄H₂₄), in a periodic cell of 13.49 by 13.49 Å at 120° (1.57 nm²) that is 30 Å high. Those atoms and that height are the full layer's.", "dft": "Plane-wave PAW DFT, with a cutoff of 510 eV (around which the plane waves fade out), a 2×2 mesh of k-points shifted from Γ by 0.5 and 0.5 of a step, Gaussian smearing of 0.2 eV and a dipole correction. Each gas is one molecule in a box, at the same cutoff. Structures were converged on r²SCAN+rVV10's own forces, to 0.05 eV/Å, or at worst 0.1, unless a doubt says otherwise, by our optimiser, in which a learned potential only chooses the next point. Each energy is then a single point with a search for lower electronic states, magnetic ones included. The values in optB88-vdW and rev-vdW-DF2 are such single points on r²SCAN+rVV10's structures, and not those methods' own minima or saddles.", "search": "The structures were proposed by the potential PET-MAD (PET-MAD-S 1.6, learned from r²SCAN without spin), with D3(BJ) added. For binding, the whole precursor was dropped on the layer from up to 30 starts, and the lowest were briefly annealed with the layer. A reaction's own start counts as bound too, unless the potential's way in to it has a hump that would hinder it. A lower start behind such a hump is noted, or listed as a reaction if it binds by over 1.8 eV. Each search's energies count from the lowest, in DFT, of a few forms of the layer alone, among them any lower one that it had itself made. These reactions were searched, unless a note says otherwise: the sort that is fastest on the clean face and up to two others, at the roomiest places that the layer leaves, and the likeliest of a few sorts of attack on the inhibitor. For each, the precursor was lowered into the layer from up to 30 starts, held with its bonds half made, and annealed. The lowest structures were climbed to saddles, or scanned along those bonds. Where the top was low, the precursor was also drawn back out by stages, to look for a higher point on its way in. DFT then converged the best path's top and its products, but didn't follow the path between them. A saddle has a negative curvature in DFT along the reacting bonds, and may have soft unstable motions besides. Where none was reached, the top is a structure that springs held, without the springs' energy, which can lie above or below the true saddle. Where the way in has a top too, the values are for the one whose free energy at 500 K is estimated to be higher, and each rate takes whichever is higher by its own method and temperature. A second learned potential also annealed some of the best structures, and its structure is used where DFT found that clearly lower. A lower pose or path, or another reaction altogether, may exist.", "states": "All of these are r²SCAN+rVV10's, unless a key names another method. An atom's number is its place in the cell, and a bonded neighbour is any atom within about 1.3 times the sum of the covalent radii, which at a saddle can be a mere contact. Energies count from the surface before the step, with any arriving gas far away. The dipole is the whole cell's, and is positive where its positive end is on top. The room above a site is the mean distance to the inhibitors' nearest heavy atom from points 1.5, 3 and 4.5 Å above it, each counted up to 6 Å. Positions are those of the precursor and the atoms that hold it, with the vacuum along +z.", "rates": "Rates are by transition-state theory, from each named method's energies on r²SCAN+rVV10's structures, with a value for each temperature. The spread is the range of the methods' logarithms. rev-vdW-DF2 and optB88-vdW are close kin, so their agreement shows little. Gases are ideal, with their translation, rigid rotation, symmetry number and spin. Estimated vibrations come from a rule of ours, which turns a gas's rigid motions into soft vibrations and is fitted to calculated ones, so their prefactors are only typical ones. On 919 calculated states, most of them outside that fit, it misses the free energy's thermal part by 12% on average (about 13-fold in a rate at 280 °C), and by far more with bulky ligands, so it's shifted to match a like calculated state where there is one. For a bulky precursor that is bonded or reacting on an insulator's layer, that shift instead comes from fits of ours to how tightly its structure is held, made on about 4,000 calculated states. With each face left out in turn, they miss those states' thermal part by 5% on average (about threefold in a rate at 250 °C). They're less sure in the most crowded states, and at a top that is no saddle. On a conductor's layer the same fits are used, and are less sure, since they were made on insulators. They're corrected there by half of their mean miss on the clean face, for that precursor or else for others. Every site is taken to cover 0.2 nm², to match the calculated one, to ignore its neighbours and to trap each molecule that strikes it while it's empty. Desorption follows from that by detailed balance. “At once” marks a constant over kT/h, about 10¹³ s⁻¹, where this theory fails and no spread is given. A reaction's rate is how fast an unreacted site is converted for good, if that were its only reaction. A product can fall back until its by-product leaves, or until a further step uses it up, which is assumed to take a second. Only the time that a site spends unreacted is counted, so a rate can exceed that step's. An H atom that splits off an arriving molecule on a metal is assumed not to return. The rate includes the wait for a molecule, so it can't exceed the collisions, and methods that all reach that limit may still differ on the barrier. Tunnelling, other conformers and a weakly bound molecule's free gliding are left out, so the spread isn't the whole error. These are single steps on an ideal face, and not rates of growth."}, "known_errors": ["This method's transition states missed our check against measurements: r²SCAN+rVV10 put 18 of 19, mostly of small molecules on silicon and metals, lower against the gas than experiments do, and was off by 0.38 eV on average (76% of their mean size, or 3.7 decades in a rate at 250 °C), and rev-vdW-DF2 by 0.30 eV (59%). A second check judged r²SCAN+rVV10's mean errors by pass marks that we fixed beforehand. Its measurements are mostly of small molecules, and its desorptions mostly of weakly bound ones, near 200 K. The 55 free-energy barriers to desorption from metals were 22% off, mostly too high, which passes, but is no better than guessing one value for all (rev-vdW-DF2 was 30% off, mostly too low, and misses). Without Au and Ag r²SCAN+rVV10's error is 32%, which would miss. The 31 on bare oxides and graphite were 18% off, which passes (rev-vdW-DF2 was 29% off, and misses). The 20 prefactors of desorption were 1.5 decades off, mostly too high, which only just passes, but is no better than guessing one value for all. The 16 free-energy barriers to a first reaction on metals were 26% off, mostly too low, which misses (rev-vdW-DF2 was 26% off, mostly too low, and misses). The 14 free-energy barriers to a layer's decomposition on metals were 51% off, mostly too high, which misses, and is no better than guessing one value for all (rev-vdW-DF2 was 50% off, and misses). The worst was four times too high, in a perfect layer that left its fragments no free site, and 3 more layers gave no value. The 10 chances that a precursor reacts at a collision were 4.2 decades off, too high in 8, which misses, and is no better than guessing one value for all (rev-vdW-DF2 was 4.0 decades off, too high in 8, and misses). About half of those references are our estimates from the dose that saturates a face, whereas the calculation is for its best site. The 12 chances that H₂ or CH₄ reacts at a collision with a metal were 1.6 decades off, too high in 12, which passes (rev-vdW-DF2 was 1.0 decades off, too high in 10, and passes). The 43 full layers' densities were 27% off, which misses. On metals the outcome was right for 42 of 43 molecules that react on heating, and 18 of 27 that leave whole, which misses. Another 5 of its slowest cases hadn't ended. No rate was checked for a precursor of Mo, Ru or Hf, on a native oxide, or for any precursor on a layer.", "The layer is one packing in a small periodic cell, on an ideal slab, and a missing molecule repeats in every cell. A real layer has a range of gaps, and boundaries and dirt, and can spread aside to make room. A co-reactant can also change it, as by hydrolysing a silane's remaining ligands. So these numbers don't say whether a real film grows. No barrier in a layer has been checked against a measurement.", "Forty cases on layers were searched again, from another seed and with twice the effort. In r²SCAN+rVV10, 76 bound states moved by 0.06 eV on average (5% of the binding), and three were lower by 0.2 to 0.9 eV. 126 reactions' tops moved by 0.15 eV (13% of their mean distance from the gas's level): 12 were lower by 0.2 to 1.3 eV, and 14 higher by 0.2 to 1.0. So the fastest rate at 250 °C moved over a hundredfold on 17 of 75 faces. Both searches share their potentials and their rules for sites, and can miss the same path.", "Outside the rates, energies are electronic ones, extrapolated to no smearing, with no zero-point, thermal or entropy terms and no spin–orbit coupling. They hold for this slab and coverage, and the slab's size wasn't varied for this case.", "These are calculated steps on ideal slabs, and no forecast of whether or where a film grows, even where the methods agree. A rule that we built on such steps called 22 of 50 published cases of selective deposition rightly (44%), where always saying “no selectivity” gets 25."], "on_the_full_layer": {"the_layer_alone": {"room_above_the_roomiest_site_Å": 2.6, "work_function_eV": 3.48, "dipole_e_Å": 1.42}, "binding": {"value": {"quantity": "adsorption energy of the whole precursor, which is negative where it binds", "eV": {"r²SCAN+rVV10": -0.85, "optB88-vdW": -0.95, "rev-vdW-DF2": -0.7}, "agreement": "The slab's 3 methods with dispersion agree on the sign, and span 0.25 eV, or 29% of r²SCAN+rVV10's value."}, "held_by": "no bond or hydrogen bond, going by distances", "shortest_distances_Å": {"its H to an inhibitor's H": 2.04}, "height_of_its_Hf_above_the_undisturbed_layer's_highest_heavy_atom_Å": 4.2, "bader_charge_of_the_bound_molecule_e": 0.01}, "reactions": [{"sort": "scission of one of its C–H bonds", "equation": "Hf(NMe₂)₄ → C₈H₂₃HfN₄* + H*, by C–H scission", "outcome": "DFT converged a saddle, which in the learned potential leads from the whole precursor to the products.", "doubts": ["Some of these results are doubtful; see the notes after them."], "values": [{"quantity": "energy of the saddle, from the layer and the gas apart", "eV": {"r²SCAN+rVV10": 0.95, "optB88-vdW": 0.59, "rev-vdW-DF2": 1.07}, "agreement": "The slab's 3 methods with dispersion agree on the sign, and span 0.48 eV, or 51% of r²SCAN+rVV10's value."}, {"quantity": "barrier, from the bound precursor to the saddle", "eV": {"r²SCAN+rVV10": 1.81, "optB88-vdW": 1.54, "rev-vdW-DF2": 1.77}, "agreement": "The slab's 3 methods with dispersion span 0.27 eV, or 15% of r²SCAN+rVV10's value."}, {"quantity": "that top less the same reaction's on the clean face, each from its own reactants apart, in its own cell and at its own best site, which needn't be the same one", "eV": {"r²SCAN+rVV10": 4.53, "optB88-vdW": 3.31, "rev-vdW-DF2": 3.91}, "agreement": "The slab's 3 methods with dispersion agree on the sign, and span 1.22 eV, or 27% of r²SCAN+rVV10's value."}, {"quantity": "reaction energy with all the products on the surface, from the layer and the gas apart", "eV": {"r²SCAN+rVV10": -0.1, "optB88-vdW": -0.22, "rev-vdW-DF2": 0.18}, "agreement": "The slab's 3 methods with dispersion disagree on the sign, and span 0.40 eV, or 400% of r²SCAN+rVV10's value."}], "states": [{"state": "the reaction's top", "energy_eV": 0.95, "lengths_Å": {"C150–H153": 1.68, "H153–Ru98": 1.98, "C150–Ru77": 2.55}, "height_of_its_Hf_above_the_undisturbed_layer's_highest_heavy_atom_Å": 2.8, "bonded_neighbours_Å": {"Ru77": "H153 1.71, 9 Ru at 2.63 to 2.72", "Ru98": "H153 1.98, 9 Ru at 2.55 to 2.78", "C150": "H155 1.09, H154 1.09, N151 1.39", "H153": "Ru77 1.71, Ru98 1.98"}, "bader_charges_e": {"Ru77": 0.04, "Ru98": 0.0, "C150": 0.34, "H153": -0.14}, "work_function_eV": 2.98, "dipole_e_Å": 1.87}, {"state": "the products on the surface", "energy_eV": -0.1, "lengths_Å": {"C150–H153": 4.77, "H153–Ru98": 4.29, "C150–Ru77": 2.55}, "height_of_its_Hf_above_the_undisturbed_layer's_highest_heavy_atom_Å": 2.7, "bonded_neighbours_Å": {"Ru77": "H154 1.93, 9 Ru at 2.58 to 2.76", "Ru98": "9 Ru at 2.55 to 2.72", "C150": "H155 1.10, H154 1.18, N151 1.43, Ru97 2.17", "H153": "Ru82 1.87, Ru78 1.89, Ru83 1.92"}, "bader_charges_e": {"Ru77": 0.04, "Ru98": 0.0, "C150": 0.16, "H153": -0.31}, "work_function_eV": 3.02, "dipole_e_Å": 1.84}], "positions_Å": {"the reaction's top": "Ru77 9.47 0.76 12.40; Ru98 8.12 -1.61 12.31; Hf149 10.88 -1.10 17.27; C150 9.44 0.40 14.93; N151 9.65 -0.82 15.57; C152 8.49 -1.66 15.60; H153 8.63 -0.16 13.57; H154 8.53 0.93 15.21; H155 10.31 1.04 14.91; H156 7.60 -1.15 16.01; H157 8.66 -2.58 16.17; H158 8.23 -1.99 14.56; C159 12.92 1.32 17.78; N160 12.48 0.10 17.14; C161 13.47 -0.49 16.27; H162 13.19 2.09 17.04; H163 12.13 1.72 18.41; H164 13.81 1.14 18.41; H165 13.10 -1.44 15.84; H166 14.40 -0.72 16.80; H167 13.71 0.14 15.40; C168 9.13 0.81 18.71; N169 9.77 -0.48 18.84; C170 9.45 -1.13 20.09; H171 9.38 1.29 17.75; H172 9.45 1.50 19.51; H173 8.03 0.74 18.76; H174 9.95 -2.10 20.16; H175 9.78 -0.52 20.94; H176 8.37 -1.29 20.20; C177 12.68 -3.65 17.84; N178 11.38 -3.02 17.72; C179 10.33 -3.99 17.96; H180 13.48 -2.93 17.65; H181 12.83 -4.05 18.85; H182 12.80 -4.48 17.14; H183 9.34 -3.51 17.97; H184 10.31 -4.78 17.20; H185 10.45 -4.47 18.94"}, "notes_on_the_results": {"doubts": ["The search moved inhibitors by up to 4.8 Å across the face, and the energies include that. No barrier to those moves was calculated, so the layer may block more than this shows.", "In the reaction's top, 1 of the layer's groups had risen over 1.5 Å from the face. Its energy includes that, but no barrier to it was calculated.", "In the products on the surface, 1 of the layer's groups had risen over 1.5 Å from the face. Its energy includes that, but no barrier to it was calculated."]}}, {"sort": "scission of its Hf–NMe₂ bond", "equation": "Hf(NMe₂)₄ → Hf(NMe₂)₃* + NMe₂*"}], "not_searched": ["No attack on the inhibitor was searched, since none of the usual sorts suits it and this precursor."], "rates": {"celsius": [150, 250, 350], "gas_pressure_Pa": 10, "log10_collisions_with_a_site_per_second": [4.1, 4.1, 4.0], "the_whole_molecule": {"vibrations": "estimated", "entropy_of_adsorption_J_per_mol_K_at_250_C_and_1_bar": -215, "desorption": {"log10_prefactor_per_second_at_250_C": 19.1, "arrhenius_activation_energy_eV_at_250_C": {"r²SCAN+rVV10": 0.74, "optB88-vdW": 0.84}, "log10_rate_constant_per_second": {"r²SCAN+rVV10": [10.2, 12.0, 13.1], "rev-vdW-DF2": [12.1, "at once", "at once"], "optB88-vdW": [9.1, 11.0, 12.3], "spread": [3.0, null, null]}}, "log10_share_of_sites_taken_if_it_did_not_react": {"r²SCAN+rVV10": [-6.1, -7.9, -9.0], "rev-vdW-DF2": [-8.0, -9.4, -10.3], "optB88-vdW": [-5.0, -7.0, -8.3], "spread": [3.0, 2.4, 2.0]}}, "reactions": [{"equation": "Hf(NMe₂)₄ → C₈H₂₃HfN₄* + H*, by C–H scission", "note": "By r²SCAN+rVV10 at 250 °C its H could return within a second, so its rate holds only if that H is carried off.", "vibrations": "estimated", "over_its_transition_state_from_the_bound_molecule": {"log10_prefactor_per_second_at_250_C": 11.6, "arrhenius_activation_energy_eV_at_250_C": {"r²SCAN+rVV10": 1.62, "rev-vdW-DF2": 1.58, "optB88-vdW": 1.35}, "log10_rate_constant_per_second": {"r²SCAN+rVV10": [-7.6, -4.0, -1.5], "rev-vdW-DF2": [-7.2, -3.6, -1.1], "optB88-vdW": [-4.4, -1.3, 0.7], "spread": [3.2, 2.7, 2.2]}}, "log10_reverse_rate_constant_per_second": {"r²SCAN+rVV10": [0.1, 2.6, 4.3], "rev-vdW-DF2": [2.1, 4.2, 5.6], "optB88-vdW": [3.1, 5.0, 6.3], "spread": [3.0, 2.4, 2.0]}, "log10_chance_that_a_colliding_molecule_reacts_before_it_leaves": {"r²SCAN+rVV10": [-17.9, -15.9, -14.6], "rev-vdW-DF2": [-19.3, -17.1, -15.5], "optB88-vdW": [-13.5, -12.4, -11.6], "spread": [5.8, 4.7, 3.9]}, "log10_rate_per_site_per_second_if_it_were_the_only_reaction": {"r²SCAN+rVV10": [-13.8, -11.8, -10.5], "rev-vdW-DF2": [-15.2, -13.0, -11.5], "optB88-vdW": [-9.4, -8.3, -7.5], "spread": [5.8, 4.7, 4.0]}}, {"equation": "Hf(NMe₂)₄ → Hf(NMe₂)₃* + NMe₂*"}]}}, "on_the_layer_with_one_molecule_missing": {"the_layer_alone": {"room_above_the_roomiest_site_Å": 3.2, "work_function_eV": 3.46, "dipole_e_Å": 1.46}, "binding": {"doubts": ["Some of these results are doubtful; see the notes after them."], "value": {"quantity": "adsorption energy of the whole precursor, which is negative where it binds", "eV": {"r²SCAN+rVV10": -1.09, "optB88-vdW": -0.96, "rev-vdW-DF2": -0.67}, "agreement": "The slab's 3 methods with dispersion agree on the sign, and span 0.42 eV, or 39% of r²SCAN+rVV10's value."}, "held_by": "bonding of its N to the face's Ru and bonding of its Hf to the face's Ru", "shortest_distances_Å": {"its Hf to the face's Ru": 3.38, "its N to the face's Ru": 2.21}, "height_of_its_Hf_above_the_undisturbed_layer's_highest_heavy_atom_Å": 1.2, "bader_charge_of_the_bound_molecule_e": 0.0, "notes_on_the_results": {"doubts": ["The search moved inhibitors by up to 3.1 Å across the face, and the energies include that. No barrier to those moves was calculated, so the layer may block more than this shows."]}}, "reactions": [{"sort": "scission of one of its C–H bonds", "equation": "Hf(NMe₂)₄ → C₈H₂₃HfN₄* + H*, by C–H scission", "outcome": "DFT converged a saddle.", "doubts": ["Its product was made from a whole precursor that had reached the metal, by moving one H atom, and no path to that form was searched.", "Some of these results are doubtful; see the notes after them."], "values": [{"quantity": "energy of the saddle, from the layer and the gas apart", "eV": {"r²SCAN+rVV10": -0.36, "optB88-vdW": -0.26, "rev-vdW-DF2": -0.11}, "agreement": "The slab's 3 methods with dispersion agree on the sign, and span 0.25 eV, or 69% of r²SCAN+rVV10's value."}, {"quantity": "barrier, from the bound precursor to the saddle", "eV": {"r²SCAN+rVV10": 0.73, "optB88-vdW": 0.7, "rev-vdW-DF2": 0.56}, "agreement": "The slab's 3 methods with dispersion span 0.17 eV, or 23% of r²SCAN+rVV10's value."}, {"quantity": "that top less the same reaction's on the clean face, each from its own reactants apart, in its own cell and at its own best site, which needn't be the same one", "eV": {"r²SCAN+rVV10": 3.21, "optB88-vdW": 2.46, "rev-vdW-DF2": 2.73}, "agreement": "The slab's 3 methods with dispersion agree on the sign, and span 0.75 eV, or 23% of r²SCAN+rVV10's value."}, {"quantity": "reaction energy with all the products on the surface, from the layer and the gas apart", "eV": {"r²SCAN+rVV10": -1.65, "optB88-vdW": -1.36, "rev-vdW-DF2": -1.2}, "agreement": "The slab's 3 methods with dispersion agree on the sign, and span 0.45 eV, or 27% of r²SCAN+rVV10's value."}], "states": [{"state": "the reaction's top", "energy_eV": -0.36, "lengths_Å": {"C138–H141": 1.59, "H141–Ru87": 2.16, "C138–Ru83": 2.44}, "height_of_its_Hf_above_the_undisturbed_layer's_highest_heavy_atom_Å": 2.8, "bonded_neighbours_Å": {"Ru83": "H141 1.73, C138 2.44, 9 Ru at 2.62 to 2.73", "Ru87": "9 Ru at 2.53 to 2.79", "C138": "H142 1.09, H143 1.09, N139 1.40, Ru83 2.44", "H141": "Ru83 1.73"}, "bader_charges_e": {"Ru83": 0.06, "Ru87": 0.0, "C138": 0.31, "H141": -0.11}, "work_function_eV": 3.12, "dipole_e_Å": 1.75}, {"state": "the products on the surface", "energy_eV": -1.65, "lengths_Å": {"C138–H141": 4.6, "H141–Ru87": 5.58, "C138–Ru83": 2.49}, "height_of_its_Hf_above_the_undisturbed_layer's_highest_heavy_atom_Å": 1.2, "bonded_neighbours_Å": {"Ru83": "C138 2.49, 9 Ru at 2.58 to 2.72", "Ru87": "C138 2.14, 9 Ru at 2.57 to 2.72", "C138": "H142 1.10, H143 1.14, N139 1.46, Ru87 2.14, Ru83 2.49", "H141": "Ru78 1.86, Ru77 1.90, Ru98 2.00"}, "bader_charges_e": {"Ru83": 0.03, "Ru87": 0.1, "C138": 0.1, "H141": -0.35}, "work_function_eV": 3.27, "dipole_e_Å": 1.62}], "positions_Å": {"the reaction's top": "Ru83 5.42 3.14 12.39; Ru87 6.80 5.46 12.30; Hf137 6.29 5.14 17.33; C138 5.39 3.45 14.81; N139 6.39 4.01 15.61; C140 7.70 3.42 15.45; H141 5.39 4.42 13.55; H142 5.48 2.37 14.73; H143 4.39 3.76 15.11; H144 7.68 2.32 15.52; H145 8.41 3.81 16.20; H146 8.12 3.68 14.45; C147 8.33 6.83 18.88; N148 7.86 6.41 17.58; C149 8.70 6.91 16.51; H150 7.69 6.44 19.67; H151 9.35 6.47 19.08; H152 8.35 7.92 18.97; H153 8.33 6.60 15.52; H154 9.74 6.54 16.61; H155 8.75 8.01 16.53; C156 3.34 5.49 17.54; N157 4.59 6.23 17.51; C158 4.39 7.64 17.75; H159 2.66 5.81 16.74; H160 2.81 5.63 18.49; H161 3.52 4.42 17.41; H162 5.35 8.17 17.72; H163 3.73 8.10 17.00; H164 3.94 7.82 18.74; C165 6.61 2.46 18.87; N166 6.20 3.85 18.90; C167 5.69 4.23 20.20; H168 6.98 2.18 17.88; H169 7.41 2.25 19.60; H170 5.77 1.79 19.11; H171 5.34 5.27 20.19; H172 4.84 3.60 20.50; H173 6.45 4.13 20.99"}, "notes_on_the_results": {"doubts": ["Its saddle wasn't followed down to the reactants and the products.", "The search moved inhibitors by up to 3.4 Å across the face, and the energies include that. No barrier to those moves was calculated, so the layer may block more than this shows."]}}, {"sort": "scission of its Hf–NMe₂ bond", "equation": "Hf(NMe₂)₄ → Hf(NMe₂)₃* + NMe₂*", "outcome": "DFT converged a saddle, which in the learned potential leads from the whole precursor to the products.", "doubts": ["Some of these results are doubtful; see the notes after them."], "values": [{"quantity": "energy of the saddle, from the layer and the gas apart", "eV": {"r²SCAN+rVV10": -0.65, "optB88-vdW": -0.52, "rev-vdW-DF2": -0.26}, "agreement": "The slab's 3 methods with dispersion agree on the sign, and span 0.39 eV, or 60% of r²SCAN+rVV10's value."}, {"quantity": "barrier, from the bound precursor to the saddle", "eV": {"r²SCAN+rVV10": 0.43, "optB88-vdW": 0.43, "rev-vdW-DF2": 0.41}, "agreement": "The slab's 3 methods with dispersion span 0.02 eV, or 5% of r²SCAN+rVV10's value."}, {"quantity": "that top less the same reaction's on the clean face, each from its own reactants apart, in its own cell and at its own best site, which needn't be the same one", "eV": {"r²SCAN+rVV10": 2.54, "optB88-vdW": 2.04, "rev-vdW-DF2": 2.3}, "agreement": "The slab's 3 methods with dispersion agree on the sign, and span 0.50 eV, or 20% of r²SCAN+rVV10's value."}, {"quantity": "reaction energy with all the products on the surface, from the layer and the gas apart", "eV": {"r²SCAN+rVV10": -1.12, "optB88-vdW": -0.97, "rev-vdW-DF2": -0.74}, "agreement": "The slab's 3 methods with dispersion agree on the sign, and span 0.38 eV, or 34% of r²SCAN+rVV10's value."}], "states": [{"state": "the reaction's top", "energy_eV": -0.65, "lengths_Å": {"Hf137–N139": 2.61, "Hf137–Ru82": 3.16, "N139–Ru87": 2.64}, "height_of_its_Hf_above_the_undisturbed_layer's_highest_heavy_atom_Å": 0.8, "bonded_neighbours_Å": {"Ru82": "N139 2.16, 9 Ru at 2.61 to 2.73, Hf137 3.16", "Ru87": "9 Ru at 2.54 to 2.74", "Hf137": "N157 2.05, N148 2.07, N166 2.09, N139 2.61, Ru82 3.16, Ru77 3.29, Ru78 3.37", "N139": "C138 1.46, C140 1.47, Ru82 2.16, Hf137 2.61"}, "bader_charges_e": {"Ru82": 0.03, "Ru87": 0.04, "Hf137": 2.28, "N139": -1.14}, "work_function_eV": 3.42, "dipole_e_Å": 1.48}, {"state": "the products on the surface", "energy_eV": -1.12, "lengths_Å": {"Hf137–N139": 3.59, "Hf137–Ru82": 3.39, "N139–Ru87": 2.1}, "height_of_its_Hf_above_the_undisturbed_layer's_highest_heavy_atom_Å": 0.7, "bonded_neighbours_Å": {"Ru82": "N139 2.19, 9 Ru at 2.59 to 2.73, Hf137 3.39", "Ru87": "N139 2.10, 9 Ru at 2.55 to 2.73", "Hf137": "N157 2.04, N166 2.05, N148 2.07, Ru78 3.17, Ru77 3.21, Ru82 3.39", "N139": "C138 1.45, C140 1.46, Ru87 2.10, Ru82 2.19"}, "bader_charges_e": {"Ru82": 0.03, "Ru87": 0.17, "Hf137": 2.23, "N139": -1.07}, "work_function_eV": 3.26, "dipole_e_Å": 1.63}], "notes_on_the_results": {"doubts": ["The search moved inhibitors by up to 2.9 Å across the face, and the energies include that. No barrier to those moves was calculated, so the layer may block more than this shows."]}}], "not_searched": ["No attack on the inhibitor was searched, since none of the usual sorts suits it and this precursor."], "rates": {"celsius": [150, 250, 350], "gas_pressure_Pa": 10, "log10_collisions_with_a_site_per_second": [4.1, 4.1, 4.0], "the_whole_molecule": {"vibrations": "estimated", "entropy_of_adsorption_J_per_mol_K_at_250_C_and_1_bar": -302, "desorption": {"log10_rate_constant_per_second": {"r²SCAN+rVV10": [10.8, "at once", "at once"], "rev-vdW-DF2": ["at once", "at once", "at once"], "optB88-vdW": [12.3, "at once", "at once"]}}, "log10_share_of_sites_taken_if_it_did_not_react": {"r²SCAN+rVV10": [-6.6, -9.1, -10.8], "rev-vdW-DF2": [-11.6, -13.2, -14.2], "optB88-vdW": [-8.2, -10.4, -11.9], "spread": [5.0, 4.1, 3.4]}}, "reactions": [{"equation": "Hf(NMe₂)₄ → C₈H₂₃HfN₄* + H*, by C–H scission", "note": "By r²SCAN+rVV10 at 150 °C its H could return within a second, so its rate holds only if that H is carried off.", "vibrations": "estimated", "over_its_transition_state_from_the_bound_molecule": {"log10_prefactor_per_second_at_250_C": 16.7, "arrhenius_activation_energy_eV_at_250_C": {"r²SCAN+rVV10": 0.65, "rev-vdW-DF2": 0.48, "optB88-vdW": 0.62}, "log10_rate_constant_per_second": {"r²SCAN+rVV10": [9.0, 10.4, 11.4], "rev-vdW-DF2": [11.0, 12.0, 12.8], "optB88-vdW": [9.3, 10.7, 11.7], "spread": [2.0, 1.6, 1.4]}}, "log10_reverse_rate_constant_per_second": {"r²SCAN+rVV10": [1.3, 4.2, 6.2], "rev-vdW-DF2": [3.7, 6.2, 7.9], "optB88-vdW": [3.6, 6.1, 7.8], "spread": [2.4, 2.0, 1.7]}, "log10_chance_that_a_colliding_molecule_reacts_before_it_leaves": {"r²SCAN+rVV10": [-1.8, -2.8, -3.5], "rev-vdW-DF2": [-4.8, -5.2, -5.5], "optB88-vdW": [-3.0, -3.8, -4.3], "spread": [3.0, 2.4, 2.0]}, "log10_rate_per_site_per_second_if_it_were_the_only_reaction": {"r²SCAN+rVV10": [2.3, 1.3, 0.6], "rev-vdW-DF2": [-0.7, -1.1, -1.4], "optB88-vdW": [1.2, 0.3, -0.2], "spread": [3.0, 2.4, 2.0]}}, {"equation": "Hf(NMe₂)₄ → Hf(NMe₂)₃* + NMe₂*", "note": "By r²SCAN+rVV10 at 150 °C its product mostly falls back, so its rate rests on the assumed further step, and would be higher if that is quicker, as when its parts move apart on the metal or one of them desorbs.", "vibrations": "estimated", "over_its_transition_state_from_the_bound_molecule": {"log10_prefactor_per_second_at_250_C": 12.1, "log10_rate_constant_per_second": {"r²SCAN+rVV10": [6.4, 7.5, 8.2], "rev-vdW-DF2": [6.7, 7.7, 8.4], "optB88-vdW": [6.5, 7.5, 8.3], "spread": [0.3, 0.2, 0.2]}}, "log10_rate_per_site_per_second_if_it_were_the_only_reaction": {"r²SCAN+rVV10": [-6.5, -9.2, -11.0], "rev-vdW-DF2": [-11.0, -12.8, -14.0], "optB88-vdW": [-8.3, -10.6, -12.2], "spread": [4.5, 3.6, 3.0]}}]}}, "run_times": ["annealing of the layer with the learned potential PET-MAD and D3(BJ), 2 runs (136 to 148 atoms): 317 to 379 s each on 16 vCPUs (AMD EPYC).", "search for the precursor's poses on the layer with the learned potential PET-MAD and D3(BJ), 2 runs (173 to 185 atoms): 779 to 1,218 s each on 16 vCPUs (AMD EPYC).", "search for the precursor's reaction in the layer with the learned potential PET-MAD and D3(BJ), 4 runs (173 to 185 atoms): 1,811 to 3,631 s each on 16 vCPUs (AMD EPYC, Intel Xeon).", "r²SCAN+rVV10 relaxation of a molecule in the DFT code, with the learned potential PET-MAD choosing the steps (37 atoms): 169 s on 16 vCPUs (AMD EPYC).", "r²SCAN+rVV10 single point of a molecule in the DFT code, with a search for lower electronic states (37 atoms): 47 s on 16 vCPUs (AMD EPYC).", "r²SCAN+rVV10 relaxation, with the learned potential PET-MAD choosing the steps, 21 runs (136 to 185 atoms): 73 to 1,436 s each on 16 vCPUs (AMD EPYC, Intel Xeon).", "anneals by molecular dynamics, and relaxations with a learned potential, and not DFT, 11 runs (173 to 185 atoms): 68 to 240 s each on one shared H100.", "r²SCAN+rVV10 single point, with a search for lower electronic states, 13 runs (136 to 185 atoms): 1,648 to 8,439 s each on 16 vCPUs (AMD EPYC, Intel Xeon).", "r²SCAN+rVV10 search for a saddle in the DFT code, with the learned potential PET-MAD choosing the steps, 6 runs (173 to 185 atoms): 516 to 2,164 s each on 16 vCPUs (AMD EPYC, Intel Xeon).", "r²SCAN+rVV10 held relaxation, with the learned potential PET-MAD choosing the steps, 2 runs (185 atoms): 260 to 901 s each on 16 vCPUs (AMD EPYC).", "rev-vdW-DF2 single point, with a search for lower electronic states, 12 runs (136 to 185 atoms): 698 to 2,692 s each on 16 vCPUs (AMD EPYC, Intel Xeon).", "optB88-vdW single point, with a search for lower electronic states, 12 runs (136 to 185 atoms): 634 to 4,477 s each on 16 vCPUs (AMD EPYC, Intel Xeon).", "rev-vdW-DF2 single point of a molecule in the DFT code, with a search for lower electronic states (37 atoms): 23 s on 16 vCPUs (AMD EPYC).", "optB88-vdW single point of a molecule in the DFT code, with a search for lower electronic states (37 atoms): 24 s on 16 vCPUs (AMD EPYC)."]}